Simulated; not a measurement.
{"formula": "Sc5CoGa2", "space_group": "Pbam", "property": "altermagnetism and spin splitting", "method": {"name": "r²SCAN", "program": "The DFT code and BoltzTraP2 26.3.1", "known_error": "Its classing of a given order agreed with a second analysis for all 137 antiferromagnets in our tests, and r²SCAN overstated the largest splitting by 40% in the one metal that we set against photoemission (Yang et al., arXiv:2405.12575)."}, "notes": ["The remaining notes are on the crystal's structure and ground state.", "r²SCAN puts the magnetic metals Cr, Fe and Co too low in energy beside many of their compounds, so one that has been made can seem unstable, most of all where that element is among its competing phases.", "r²SCAN can give a metal moments that are too large, or that the real one lacks, and can choose the wrong order."], "caution": "Some of these results are doubtful; see the notes after them.", "values": {"is_altermagnet": true, "largest_spin_moment_within_a_sphere_μB": 1.34, "wave_type": "d", "mean_splitting_in_the_top_1_eV_of_filled_states_eV": 0.037, "mean_splitting_in_the_bottom_1_eV_of_empty_states_eV": 0.028, "largest_splitting_in_those_filled_states_eV": 0.224, "largest_spin_polarisation_of_a_current_percent": 27, "is_clearly_below_other_sorts_of_order": false, "best_other_order_less_best_altermagnet_meV_per_magnetic_atom": 1.1}, "structure": {"cell": {"a": 6.08, "b": 11.428, "c": 4.486}, "sites": [["Sc", "2a", 0, 0, 0], ["Sc", "4g", 0.1218, 0.2814, 0], ["Sc", "4h", 0.1727, 0.5955, 0.5], ["Co", "2c", 0, 0.5, 0], ["Ga", "4h", 0.1302, 0.8498, 0.5]], "relaxed_in": "r²SCAN", "starting_structure": "a calculated one from the Alexandria database"}, "ground_state": {"method": "r²SCAN", "program": "dft", "energy_above_hull_meV_per_atom": 58, "magnetic_order": "antiferromagnetic", "kind_of_order_is_decided_in_this_method": false}, "notes_on_the_results": {"notes": ["In the calculated order, spins are parallel out to 6.08 Å, and opposed in all of the Co–Co pairs at 6.47 Å and in none at 7.56 Å. The real crystal's pattern can be another.", "It is an altermagnet, of d-wave type. No translation or inversion takes one spin's atoms to the other's, but a twofold screw rotation does. So the two spins' bands are split, with a sign that changes across two surfaces through Γ. Of the orders that were searched, the best that isn't an altermagnet lies within 4 meV per Co of it, which is too close to rank. That compares the best order of each sort on the structure and k-points of the search's rougher runs, and so leaves out what each gains by relaxing. An order that alternates from cell to cell is no altermagnet. For each of the 7 distinct ways to double the cell, the one that is most like this order was also run, with no atom moved from this order's own relaxed structure. The lowest of those, which alternates across the (110) planes, lies within 4 meV per Co of it, which is too close to rank. The energy that is given for the best other order counts the lowest of the doubled cells too.", "The splittings leave out spin–orbit coupling, and are between each band and the same band of the other spin at its k-point. A mean splitting is over a mesh of 251 k-points that is skewed to keep off the planes where symmetry allows no splitting. The largest splitting found in the top 1 eV of the filled states is 0.22 eV, between −1.22 and −0.99 eV from the Fermi level, at a point near k = (0.25, 0.25, 0). Bands are paired in order of energy, which understates a splitting where they cross. By BoltzTraP2, at 300 K and with one relaxation time for both spins, a current is polarised by up to 27%, one way along [3 2 0] and the other way along [3 −2 0]. Here k is in the reciprocal axes of the conventional cell.", "The remaining notes are on the crystal's structure and ground state.", "The magnetic order is undecided, since the lowest states are too close to rank with confidence."]}, "run_times": {"this_property": ["r²SCAN single point with band energies (16 atoms, 288 k-points, bands at 125 k-points, spin-polarised): 61 s on 16 vCPUs (AMD EPYC).", "BoltzTraP2, band interpolation and Boltzmann transport for one spin (16 atoms, 10 bands, 188 irreducible k-points): 5 s on 16 vCPUs (Intel Xeon).", "r²SCAN single point, 8 runs (spin-polarised): from 26 s (16 atoms, 192 k-points) to 1.7 min (32 atoms, 96 k-points) on 16 vCPUs, summing to 9.5 min.", "Together these used 2.8 vCPU-hours."]}}